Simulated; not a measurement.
{"formula": "YPdTeO6", "space_group": "P-31c", "property": "electric field gradients and quadrupole couplings", "method": {"name": "r²SCAN", "program": "dft", "known_error": "In our tests on 74 crystals, none a known magnet or with a U, 83 quadrupole couplings lay typically 10% from the measured ones, but small ones can be far off, and in four salts with nearly degenerate d orbitals Fe's Mössbauer splittings were mostly 1.6 to 3 times too large."}, "notes": ["The gradients are for atoms at rest. Vzz is the tensor's principal value of largest size. A coupling is the size of eQVzz/h, for the isotope's tabulated quadrupole moment Q (Stone, IAEA, INDC(NDS)-0833, 2021).", "Spin–orbit coupling is left out, which can move the gradients at and beside Te. In our tests it moved some heavy elements' by next to nothing, and Bi's in Bi₂Se₃ by over half.", "The remaining notes are on the crystal's structure and ground state.", "r²SCAN can choose the wrong magnetic order, or give one to a crystal that really has none."], "caution": "The crystal's structure or ground state is in some doubt; see the notes after the results.", "values": {"sites": {"Y": {"Vzz_1e21_V_per_m2": -3.79, "asymmetry": 0.79}, "Pd": {"Vzz_1e21_V_per_m2": null}, "Te": {"Vzz_1e21_V_per_m2": -4.06, "asymmetry": 0.55}, "O": {"Vzz_1e21_V_per_m2": -12.8, "asymmetry": 0.49, "isotope": "17O", "quadrupole_coupling_size_MHz": 7.91, "highest_NQR_line_MHz": 2.27}}}, "structure": {"cell": {"a": 5.25, "c": 9.664}, "sites": [["Y", "2b", 0, 0, 0], ["Pd", "2c", "1/3", "2/3", 0.25], ["Te", "2d", "2/3", "1/3", 0.25], ["O", "12i", 0.024, 0.3674, 0.6377]], "relaxed_in": "r²SCAN", "starting_structure": "a calculated one from the Alexandria database"}, "ground_state": {"method": "r²SCAN", "program": "dft", "energy_above_hull_meV_per_atom": 16, "magnetic_order": "antiferromagnetic"}, "notes_on_the_results": {"notes": ["In 10²¹ V/m², Vzz comes out as +13.9 (asymmetry 0.21) at Pd. That isn't given as a value, since it's what is left of large parts that cancel, on which our codes have disagreed.", "By Löwdin's projections, O's p orbital along the axis of Vzz holds 1.87 electrons, and the two across it 1.56 each on average. These counts move charge from anions to cations, so they compare only between sites with like neighbours, and to about 0.03 electron. In our tests such counts followed large changes of a gradient, but not always those of about 10%.", "The gradients are those of the magnetic state, whose order, uneven filling of the orbitals or slight distortion can give a site a gradient or an asymmetry that the structure's symmetry forbids. Where it makes a site's atoms differ, the largest is given. Vzz runs from −12.8 to −10.3 at O. An NQR line leaves out the hyperfine field of that order, which would split it.", "The remaining notes are on the crystal's structure and ground state.", "A distortion to a lower symmetry strains the crystal by up to 1.9% and shifts atoms by up to 0.07 Å, which is averaged out in the structure that is given.", "Without a U, the gap in r²SCAN of a compound with moments on an open d shell can be several times too narrow."]}, "run_times": {"this_property": ["r²SCAN single point with electric field gradients (18 atoms, 160 k-points, spin-polarised): 33 s on 16 vCPUs (AMD EPYC).", "r²SCAN single point (18 atoms, 160 k-points, spin-polarised): 46 s on 16 vCPUs (AMD EPYC).", "Together these used 21 vCPU-minutes."]}}